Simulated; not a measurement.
{"formula": "AgSn2As3", "space_group": "Cc", "property": "band gap", "method": {"name": "HSE06, without phonons or spin–orbit coupling, but for the values that name the coupling", "program": "dft", "known_error": "In our tests HSE06 closed several narrow gaps, of up to 0.3 eV, and an optical one of 0.75 eV. A zero can also be false where the real crystal has a lower symmetry."}, "caution": "The crystal's structure or ground state is in some doubt; see the notes after the results.", "values": {"band_gap_eV": 0.0, "band_gap_with_spin_orbit_eV": 0.0}, "structure": {"cell": {"a": 7.339, "b": 12.838, "c": 7.367, "beta": 108.92}, "sites": [["Ag", "4a", 0, 0.0843, 0], ["Sn", "4a", 0.0038, 0.2504, 0.5107], ["Sn", "4a", 0.0266, 0.4182, 0.0127], ["As", "4a", 0.3725, 0.0805, 0.1322], ["As", "4a", 0.3875, 0.2508, 0.6284], ["As", "4a", 0.3979, 0.4194, 0.1369]], "relaxed_in": "r²SCAN+rVV10", "starting_structure": "a calculated one from the Alexandria database"}, "ground_state": {"method": "r²SCAN+rVV10", "program": "dft", "energy_above_hull_meV_per_atom": 39, "band_gap_eV": 0.0, "band_gap_with_spin_orbit_eV": 0.0, "magnetic_order": "none"}, "notes_on_the_results": {"notes": ["The bands touch, cross or nearly do, so any gap is under 0.05 eV.", "The band edges aren't followed once the gap has closed, so how far the bands overlap or have crossed is unknown.", "When HSE06 is made self-consistent with spin–orbit coupling, any gap is still under 0.05 eV.", "The remaining notes are on the crystal's structure and ground state.", "The ground state's bands, in r²SCAN+rVV10, touch or overlap only slightly, and that functional can close a real gap."]}, "run_times": {"this_property": ["HSE06 single point with band energies (12 atoms, 60 k-points, bands at 6 k-points): 5.3 min on 16 vCPUs (AMD EPYC).", "HSE06+SOC single point with band energies (12 atoms, 60 k-points, bands at 2 k-points): 40 min on 16 vCPUs (AMD EPYC).", "Together these used 12 vCPU-hours."]}}